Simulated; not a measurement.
{"formula": "CsAlMo2O8", "space_group": "P-3m1", "property": "band gap under pressure", "method": {"name": "r²SCAN, from cells of slightly less and more volume with the shape and atoms relaxed, at 0 K", "program": "dft", "known_error": "In our tests of r²SCAN on nine mostly stiff crystals without moments, the gap's dE/d ln V was on average 1.0 eV from the measured one and its dE/dP 7 meV per GPa, though a soft crystal's error per GPa can be many times that."}, "notes": ["The remaining notes are on the crystal's structure and ground state.", "In a wide-gap oxide of Ti, V, Nb, Ta, Mo or W, the gap in r²SCAN is typically 0 to 15% below the measured edge of absorption, by our tests."], "caution": "Some of these results are doubtful; see the notes after them.", "structure": {"cell": {"a": 5.579, "c": 8.07}, "sites": [["Cs", "1a", 0, 0, 0], ["Al", "1b", 0, 0, 0.5], ["Mo", "2d", "1/3", "2/3", 0.2957], ["O", "2d", "1/3", "2/3", 0.0821], ["O", "6i", 0.1584, 0.8416, 0.3629]], "relaxed_in": "r²SCAN", "starting_structure": "a measured one from the Crystallography Open Database"}, "values": {"gap_slope_with_pressure_meV_per_GPa": 10.7, "gap_slope_with_log_volume_eV": -0.26, "least_direct_gap_slope_with_log_volume_eV": -0.26, "hydrostatic_bulk_modulus_GPa": 24.5}, "ground_state": {"method": "r²SCAN", "program": "dft", "energy_above_hull_meV_per_atom": 0, "band_gap_eV": 4.36, "magnetic_order": "none"}, "notes_on_the_results": {"notes": ["With 2% less and more volume (steps of 0.02 in ln V), and the shape and atoms relaxed, the pressure changes by +0.55 and −0.44 GPa, which is a bulk modulus of 24.5 GPa. Each 1% of volume changes a by 0.05% and c by 0.89%.", "The r²SCAN gap changes by +5 meV when squeezed and by −5 meV when stretched, so dE/d ln V is −0.26 eV and dE/dP is 10.7 meV per GPa.", "The gap stays direct, so the least direct gap has nearly the same slope.", "A slope of under 1 eV in the volume is within the method's error, so even its sign is unsure."]}, "run_times": {"this_property": ["r²SCAN relaxation in a fixed cell, 5 runs (12 atoms, 240 k-points): from 7 s (1 step) to 14 s (5 steps) on 16 vCPUs (AMD EPYC), summing to 56 s.", "r²SCAN single point with band energies, 3 runs (12 atoms, 48 k-points, bands at 29 k-points): 6 to 8 s each on 4 vCPUs (AMD EPYC), summing to 22 s.", "Together these used 16 vCPU-minutes."]}}